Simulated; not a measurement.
{"formula": "ZnGa2Te2Se2", "space_group": "C2", "property": "orbital make-up of the electronic states", "method": {"name": "r²SCAN+rVV10, with Löwdin's projections of the states", "program": "our DFT code", "known_error": "In our tests on 61 crystals, our DFT code and VASP agreed within 0.05 eV on a centre and 1 point on a share nine times in ten, but another choice of orbitals often changes a share by 10 to 60% of itself, and typically moves a centre by 0.1 eV, or by 0.3 for an early metal's d and 0.7 for a metal's p."}, "notes": ["Our DFT code projects the states on free atoms' orbitals, made orthogonal by Löwdin's method, and our own script averages over energy, so counts and shares are approximate.", "A shell's centre is the mean energy of the middle 80% of its filled states, over all its element's atoms, and its marks are the means around their 10% and 90% points. Its count includes its share of the bonds, so a formally empty shell has one too.", "In our tests against measurement (in arXiv:1505.05245 and arXiv:2007.11150), r²SCAN put the d states of Zn and Cd 1.6 to 3.2 eV too high.", "Energies are from the valence-band top, and states are counted down to −17 eV. A shell may have gaps between its marks, so its centre is a mean and needn't be a level. Weight in a distant band can pull a mark far out, and the centre too.", "The shares of the highest filled and the lowest empty state are means over any states that are degenerate with them. Those within 0.3 eV can differ, since a flatter band nearby can outweigh that state.", "The rest of the states lies in shells that aren't named, such as most elements' outer s, or in no orbital, as between the atoms. Most metals' empty p shells aren't projected on, so their neighbours' counts and shares take in part of that weight.", "These states are calculated without spin–orbit coupling, which would split Se 4p and Te 5p.", "The remaining notes are on the crystal's structure and ground state.", "The gap in r²SCAN+rVV10 is typically 20 to 30% too narrow, by our tests.", "With spin–orbit coupling a gap in r²SCAN+rVV10 is usually too narrow, so it needn't be nearer the real one than the gap without."], "values": {"filled_shells": {"Zn 3d": {"electrons_per_atom": 10.0, "centre_eV": -6.97, "lower_mark_eV": -7.1, "upper_mark_eV": -6.6}, "Ga 4s": {"electrons_per_atom": 1.1, "centre_eV": -7.25, "lower_mark_eV": -12.9, "upper_mark_eV": -4.3}, "Ga 4p": {"electrons_per_atom": 1.8, "centre_eV": null, "lower_mark_eV": null, "upper_mark_eV": -1.7}, "Te 5s": {"electrons_per_atom": 1.7, "centre_eV": -10.93, "lower_mark_eV": -11.7, "upper_mark_eV": -6.0}, "Te 5p": {"electrons_per_atom": 4.4, "centre_eV": -2.42, "lower_mark_eV": -5.6, "upper_mark_eV": -0.7}, "Se 4p": {"electrons_per_atom": 4.6, "centre_eV": -2.93, "lower_mark_eV": -6.0, "upper_mark_eV": -1.1}}, "shares_within_0.3_eV_of_the_valence_band_top_percent": {"Te 5p": 74, "Se 4p": 15, "Ga 4p": 4, "Te 5s": 3, "Zn 3d": 1, "Ga 4s": 1, "the rest": 2}, "shares_within_0.3_eV_of_the_conduction_band_bottom_percent": {"Ga 4s": 26, "Te 5p": 14, "Ga 4p": 13, "Se 4p": 13, "the rest": 34}, "shares_of_the_highest_filled_state_percent": {"Te 5p": 71, "Se 4p": 21, "Ga 4p": 3, "Te 5s": 2, "Zn 3d": 1, "the rest": 2}, "shares_of_the_lowest_empty_state_percent": {"Ga 4s": 26, "Ga 4p": 14, "Te 5p": 13, "Se 4p": 10, "the rest": 36}}, "structure": {"cell": {"a": 8.067, "b": 11.244, "c": 5.777, "beta": 133.87}, "sites": [["Zn", "2a", 0, 0, 0], ["Ga", "2a", 0, 0.5021, 0], ["Ga", "2b", 0, 0.266, 0.5], ["Te", "4c", 0.2274, 0.6418, 0.4989], ["Se", "4c", 0.2484, 0.375, 0.0052]], "relaxed_in": "r²SCAN+rVV10", "starting_structure": "a calculated one, made by putting other elements into a structure from the Materials Project or the Crystallography Open Database and relaxing it with the learned potential PET-OMat"}, "ground_state": {"method": "r²SCAN+rVV10", "program": "our DFT code", "energy_above_hull_meV_per_atom": 20, "magnetic_order": "none"}, "notes_on_the_results": {"notes": ["Part of Ga 4p lies far down, among the s bands, which pull its lower mark down to −12.7 eV, and can pull its centre too, which comes out at −5.28 eV, so neither is given as a value."]}, "run_times": {"this_property": ["Our DFT code, r²SCAN+rVV10 single point with density of states (7 atoms, 5×5×5 k-mesh, 11×11×11 k-mesh for the density of states): 35 s on 16 vCPUs (AMD EPYC)."]}}